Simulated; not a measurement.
{"series": "Ions by the loss of Me from RuCpMe(CO)ₙ, in the gas", "what_changes": "the number of CO ligands, n", "about": "These values are gathered from the members' own records, and the series may have further members that aren't given here. A pair of members is compared in the methods that have both. The methods disagree on it if two put it in opposite orders, each by more than any stated margin, and it's otherwise too close to tell if one is within that margin. Signs are counted likewise. A percentage is null where the mean size is within the margin. Agreement between methods doesn't show that they're right.", "quantities": [{"quantity": "the threshold at 0 K of dissociative attachment, with the electron on what is lost, in eV", "methods_and_checks": ["A threshold is the least energy that an electron has to bring for the parts at rest, with no barrier or resonance calculated, and a negative one means that the step gives out energy. Single points in PySCF, in a triple-zeta basis with diffuse functions (quadruple zeta for CCSD(T)), on ωB97X-D3(BJ) structures, with a shared spin–orbit shift and, unless the value is vertical, zero-point energy. A member may never have been made. Each ion has the lowest form that any start reached. Other isomers weren't searched for, and may lie lower. Thresholds of attachment aren't checked against measurements."], "members": [{"member": "e⁻ + RuCpMe → RuCp + CH3⁻", "ωB97M-V": 2.83, "PBE0-D3(BJ)": 2.95, "r²SCAN-D4": 3.03, "B2GP-PLYP-D3(BJ)": 3.01, "CCSD(T)": 3.01}, {"member": "e⁻ + RuCpMe(CO) → RuCp(CO) + CH3⁻", "ωB97M-V": 2.44, "PBE0-D3(BJ)": 2.52, "r²SCAN-D4": 2.52, "B2GP-PLYP-D3(BJ)": 2.65}, {"member": "e⁻ + RuCpMe(CO)2 → RuCp(CO)2 + CH3⁻", "ωB97M-V": 2.28, "PBE0-D3(BJ)": 2.34, "r²SCAN-D4": 2.3, "B2GP-PLYP-D3(BJ)": 2.47}], "agreement": {"margin": 0.05, "all methods": {"on_each_member's_sign": {"agree": 3, "disagree": 0}, "on_each_pair's_order": {"agree": 3, "disagree": 0}}, "PBE0-D3(BJ) against ωB97M-V": {"on_each_member's_sign": {"agree": 3, "disagree": 0}, "on_each_pair's_order": {"agree": 3, "disagree": 0}, "mean_difference": 0.0867, "mean_absolute_difference_as_percent_of_the_mean_size": 3.4, "mean_absolute_difference_in_changes_between_members_as_percent_of_their_mean_size": 10.9}, "r²SCAN-D4 against ωB97M-V": {"on_each_member's_sign": {"agree": 3, "disagree": 0}, "on_each_pair's_order": {"agree": 3, "disagree": 0}, "mean_difference": 0.1, "mean_absolute_difference_as_percent_of_the_mean_size": 4.0, "mean_absolute_difference_in_changes_between_members_as_percent_of_their_mean_size": 32.7}, "B2GP-PLYP-D3(BJ) against ωB97M-V": {"on_each_member's_sign": {"agree": 3, "disagree": 0}, "on_each_pair's_order": {"agree": 3, "disagree": 0}, "mean_difference": 0.193, "mean_absolute_difference_as_percent_of_the_mean_size": 7.7, "mean_absolute_difference_in_changes_between_members_as_percent_of_their_mean_size": 5.5}}}, {"quantity": "the threshold at 0 K of dissociative ionisation, in eV", "methods_and_checks": ["A threshold is the least energy that an electron has to bring for the parts at rest, with no barrier or resonance calculated, and a negative one means that the step gives out energy. Single points in PySCF, in a triple-zeta basis with diffuse functions (quadruple zeta for CCSD(T)), on ωB97X-D3(BJ) structures, with a shared spin–orbit shift and, unless the value is vertical, zero-point energy. A member may never have been made. Each ion has the lowest form that any start reached. Other isomers weren't searched for, and may lie lower. The check that follows covers only the members that are marked as within it. On 16 measured thresholds of dissociative ionisation (of halomethanes, three hydrides and three carbonyls), ωB97M-V is off by a mean of 0.25 eV (2.1%), which passes the limit of 3% that was set beforehand, as do its trends."], "members": [{"member": "e⁻ + RuCpMe → RuCp⁺ + CH3 + 2 e⁻", "ωB97M-V": 8.62, "PBE0-D3(BJ)": 8.61, "r²SCAN-D4": 8.64, "B2GP-PLYP-D3(BJ)": 8.56, "CCSD(T)": 8.72}, {"member": "e⁻ + RuCpMe(CO) → RuCp(CO)⁺ + CH3 + 2 e⁻", "ωB97M-V": 8.88, "PBE0-D3(BJ)": 8.94, "r²SCAN-D4": 8.98, "B2GP-PLYP-D3(BJ)": 8.97}, {"member": "e⁻ + RuCpMe(CO)2 → RuCp(CO)2⁺ + CH3 + 2 e⁻", "ωB97M-V": 9.11, "PBE0-D3(BJ)": 9.21, "r²SCAN-D4": 9.22, "B2GP-PLYP-D3(BJ)": 9.31}], "agreement": {"margin": 0.05, "all methods": {"on_each_member's_sign": {"agree": 3, "disagree": 0}, "on_each_pair's_order": {"agree": 3, "disagree": 0}}, "PBE0-D3(BJ) against ωB97M-V": {"on_each_member's_sign": {"agree": 3, "disagree": 0}, "on_each_pair's_order": {"agree": 3, "disagree": 0}, "mean_difference": 0.05, "mean_absolute_difference_as_percent_of_the_mean_size": 0.6, "mean_absolute_difference_in_changes_between_members_as_percent_of_their_mean_size": 22.4}, "r²SCAN-D4 against ωB97M-V": {"on_each_member's_sign": {"agree": 3, "disagree": 0}, "on_each_pair's_order": {"agree": 3, "disagree": 0}, "mean_difference": 0.0767, "mean_absolute_difference_as_percent_of_the_mean_size": 0.9, "mean_absolute_difference_in_changes_between_members_as_percent_of_their_mean_size": 18.4}, "B2GP-PLYP-D3(BJ) against ωB97M-V": {"on_each_member's_sign": {"agree": 3, "disagree": 0}, "on_each_pair's_order": {"agree": 3, "disagree": 0}, "mean_difference": 0.0767, "mean_absolute_difference_as_percent_of_the_mean_size": 1.3, "mean_absolute_difference_in_changes_between_members_as_percent_of_their_mean_size": 53.1}}}, {"quantity": "the threshold at 0 K of dissociative attachment, with the electron on what remains, in eV", "methods_and_checks": ["A threshold is the least energy that an electron has to bring for the parts at rest, with no barrier or resonance calculated, and a negative one means that the step gives out energy. Single points in PySCF, in a triple-zeta basis with diffuse functions (quadruple zeta for CCSD(T)), on ωB97X-D3(BJ) structures, with a shared spin–orbit shift and, unless the value is vertical, zero-point energy. A member may never have been made. Each ion has the lowest form that any start reached. Other isomers weren't searched for, and may lie lower. Thresholds of attachment aren't checked against measurements."], "members": [{"member": "e⁻ + RuCpMe → RuCp⁻ + CH3", "note": "The methods disagree on the spin of RuCp⁻: in CCSD(T) the triplet, at the neutral's structure, is 0.06 eV below the relaxed quintet that is given, in electronic energy. The methods disagree on the spin of RuCp⁻: the triplet is lower in B2GP-PLYP-D3(BJ), by up to 0.09 eV. The relaxed RuCp⁻ is taken as the quintet in every method.", "ωB97M-V": 2.4, "PBE0-D3(BJ)": 2.32, "r²SCAN-D4": 2.21, "B2GP-PLYP-D3(BJ)": 2.57, "CCSD(T)": 2.52}, {"member": "e⁻ + RuCpMe(CO) → RuCp(CO)⁻ + CH3", "ωB97M-V": 1.4, "PBE0-D3(BJ)": 1.24, "r²SCAN-D4": 1.06, "B2GP-PLYP-D3(BJ)": 1.21}, {"member": "e⁻ + RuCpMe(CO)2 → RuCp(CO)2⁻ + CH3", "ωB97M-V": 0.61, "PBE0-D3(BJ)": 0.49, "r²SCAN-D4": 0.31, "B2GP-PLYP-D3(BJ)": 0.27}], "agreement": {"margin": 0.05, "all methods": {"on_each_member's_sign": {"agree": 3, "disagree": 0}, "on_each_pair's_order": {"agree": 3, "disagree": 0}}, "PBE0-D3(BJ) against ωB97M-V": {"on_each_member's_sign": {"agree": 3, "disagree": 0}, "on_each_pair's_order": {"agree": 3, "disagree": 0}, "mean_difference": -0.12, "mean_absolute_difference_as_percent_of_the_mean_size": 8.2, "mean_absolute_difference_in_changes_between_members_as_percent_of_their_mean_size": 4.5}, "r²SCAN-D4 against ωB97M-V": {"on_each_member's_sign": {"agree": 3, "disagree": 0}, "on_each_pair's_order": {"agree": 3, "disagree": 0}, "mean_difference": -0.277, "mean_absolute_difference_as_percent_of_the_mean_size": 18.8, "mean_absolute_difference_in_changes_between_members_as_percent_of_their_mean_size": 8.4}, "B2GP-PLYP-D3(BJ) against ωB97M-V": {"on_each_member's_sign": {"agree": 3, "disagree": 0}, "on_each_pair's_order": {"agree": 3, "disagree": 0}, "mean_difference": -0.12, "mean_absolute_difference_as_percent_of_the_mean_size": 15.9, "mean_absolute_difference_in_changes_between_members_as_percent_of_their_mean_size": 28.5}}}]}